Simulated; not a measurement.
{"formula": "CdO", "space_group": "F-43m", "property": "lattice thermal conductivity", "of": {"temperature_K": 600}, "method": {"name": "the phonons' Boltzmann equation with three-phonon, four-phonon and isotope scattering but none by electrons, and wave-like tunnelling between branches, on forces from r²SCAN", "program": "The DFT code, phono3py 4.13 and FourPhonon 1.3, with our own scripts for the force constants", "known_error": "In our tests near 300 K, some in PBEsol, crystals that were too anharmonic for this method or had imaginary modes came out at 0.3 to 4 times the measured value."}, "notes": ["In r²SCAN the crystal has no gap, or one of under 0.1 eV. Heat that electrons carry, which is most of a good metal's, is left out, and so is their scattering of phonons. In our test, InAs, InSb and black phosphorus, whose calculated gaps are under 0.1 eV, came within 13% of their measured conductivities. Cu, TiC and θ-TaN came within 15% of the lattice's part in published calculations that have that scattering, but W was 4 times as high. Al was about 2 to 3.5 times as high as published even without it. TiN, HfN, TaC and NbC, which were checked for their high values, were 4 to 9 times as high as published lattice parts.", "The supercells' electrons are smeared by 0.2 eV, which weakens any anomaly that comes from the Fermi surface.", "Wavevectors q are in the reciprocal axes of the conventional cell.", "The remaining notes are on the crystal's structure and ground state.", "The gap of an oxide of Zn, Cd, In or tetravalent Sn in r²SCAN is often half the real one."], "caution": "Some of these results are doubtful; see the notes after them.", "values": {"conductivity_W_per_m_K": null}, "structure": {"cell": {"a": 5.072}, "sites": [["Cd", "4a", 0, 0, 0], ["O", "4c", 0.25, 0.25, 0.25]], "relaxed_in": "r²SCAN", "starting_structure": "a calculated one from the Open Quantum Materials Database"}, "ground_state": {"method": "r²SCAN", "program": "dft", "energy_above_hull_meV_per_atom": 93, "magnetic_order": "none"}, "notes_on_the_results": {"notes": ["The conductivity isn't settled, since in displacements as large as thermal motion's at 600 K the cubic forces are 36.6% of the harmonic ones, and we trust force constants of the lattice at rest only up to 30%. Its phonons' widths are on average 3.4% of their frequencies. The fitted force constants give no imaginary phonon.", "The solution itself came to 6.37 W/(m K), as a mean over directions. That and the figures below may be far off, and count as no values. In our tests, crystals that were too anharmonic mostly came out at 0.4 to 0.9 times their measured conductivities, but CuI at 4 times. The force constants were fitted to the forces in 76 randomly displaced supercells, without the long-range forces of Born charges, which need a gap.", "The heat capacity is 2.43 MJ/(m³ K). In displacements as large as classical thermal motion's, the cubic forces are 37% of the harmonic ones. The strongest bonds set that figure, which says little of a loosely held atom. Over all the modes, most of which carry little heat, the phonons' widths are on average 3.4% of their frequencies, and would be 1.9% without four-phonon scattering. Four-phonon collisions make 33% of the scattering of those that carry the heat.", "Half of the heat is carried by phonons below 54 cm⁻¹, and nine tenths below 128, in a spectrum that reaches 471 and whose widest gap runs from 181 to 341. Half is carried by free paths of over 14 nm, in modes that hold 4.1% of the heat capacity. Half is carried by phonons that are faster than 2.2 km/s, and half by those that live longer than 5.6 ps. These medians follow whichever modes still carry the heat, so more scattering can raise them.", "By frequency, in steps of 20 cm⁻¹ from zero, the shares of the heat are 8, 21, 27, 20, 10, 2, 2, 3 and 3%, with 3% above 180. By branch, counted from the lowest at each wavevector, they are 26, 41, 30, 1, 2 and 1%.", "These are the 8 modes with the largest shares of the heat on this mesh of 9,261 wavevectors, each with its number of equivalent wavevectors, its frequency, speed and lifetime, and their joint share: branch 3 at q = (1/21, 1/21, 1/21), ×8, 26 cm⁻¹, 4.8 km/s, 81 ps, 6.0%; branch 3 at q = (1/7, 1/21, 1/21), ×24, 46 cm⁻¹, 4.4 km/s, 22 ps, 3.1%; branch 3 at q = (2/21, 2/21, 0), ×12, 40 cm⁻¹, 4.4 km/s, 30 ps, 2.2%; branch 3 at q = (2/21, 0, 0), ×6, 26 cm⁻¹, 4.1 km/s, 48 ps, 1.9%; branch 2 at q = (2/21, 2/21, 0), ×12, 20 cm⁻¹, 2.3 km/s, 70 ps, 1.4%; branch 2 at q = (5/21, 1/7, 1/21), ×48, 39 cm⁻¹, 2.5 km/s, 18 ps, 1.4%; branch 2 at q = (1/7, 1/7, 1/21), ×24, 28 cm⁻¹, 2.7 km/s, 26 ps, 1.2%; branch 2 at q = (2/21, 0, 0), ×6, 13 cm⁻¹, 2.1 km/s, 110 ps, 1.1%. The modes nearest Γ also stand for the longer waves that the mesh misses, so their shares, and those of the lowest frequencies, depend on the mesh. The four-phonon rates are sampled at random, so the lifetime and share of a mode that is scattered mostly that way can be far off.", "It would be 63% higher without four-phonon scattering, 1% higher with one isotope of each element, and 9% lower by relaxation times, which treat every collision as resisting the flow. Tunnelling between modes gives 3% of it, or 0.21 W/(m K), which is left out of the shares of the heat above. Our own correction for the longest sound waves, which phono3py's mesh samples poorly, gives 6% of the conductivity. In grains of 100 nm, whose walls scatter every phonon, it is 4.87 W/(m K), or 76% as much. That includes 0.19 W/(m K) of tunnelling, which was calculated again with the walls' scattering added to the modes' widths. Of the heat in those grains, tunnelling aside, half is carried below 62 cm⁻¹ and nine tenths below 150, and the lowest three branches carry 95%. Tunnelling isn't calculated again for the mean values without four-phonon scattering and with one isotope of each element, but is held at 0.21 W/(m K).", "By the fitted force constants, the lowest optical mode at Γ is 341 cm⁻¹, with 88% of its kinetic energy on O and 12% on Cd; and the lowest mode of the waves that double the cell, at L, is 45 cm⁻¹, moving the atoms mostly across the wavevector, with 90% of its kinetic energy on Cd. A mode can be low because its atoms are heavy, so these shares needn't show which atom is held most loosely.", "A separate calculation of its harmonic spectrum, by frozen waves, found no imaginary mode at its own wavevectors.", "The remaining notes are on the crystal's structure and ground state.", "The crystal lies 93 meV per atom above another structure of this formula, a measured one (COD 9006671) in space group Fm-3m."]}, "run_times": {"this_property": ["Drawing of randomly displaced supercells: 1 s on 4 vCPUs (AMD EPYC).", "r²SCAN single point, 76 runs: from 8 s (18 atoms, 63 k-points) to 48 s (30 atoms, 120 k-points) on 16 vCPUs (AMD EPYC), summing to 19 min.", "r²SCAN single point, 4 runs: from 22 s (16 atoms, 56 k-points) to 24 s (18 atoms, 48 k-points) on 4 vCPUs (AMD EPYC), summing to 91 s.", "phono3py and FourPhonon, phonon Boltzmann transport with three-phonon scattering and randomly sampled four-phonon processes, after a fit of force constants to given forces (2 atoms, 9,261 three-phonon q-points): 1.9 min on 16 vCPUs (AMD EPYC).", "Together these used 5.6 vCPU-hours."]}}